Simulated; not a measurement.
{"property": "migration barrier of a dopant or an impurity", "host": "MoS2", "host_structure": "bulk 2H", "guest": "Zn", "defect": "interstitial Zn", "charge": 0, "unpaired_electrons": 0, "choice_of_charge": "A rough first look in r²SCAN tried the charges +2 and 0. This one was taken as the lowest of those over part of the gap. It needn't be the stable one at a given Fermi level.", "definition": "The highest point of the lowest path that was found on which the guest can travel without end in at least one direction, counted from the defect's lowest form (a form is a relaxed local minimum), at a fixed charge and spin. As for diffusion in equilibrium, the path needn't pass through that form, though a guest that starts there has to get out of it first. The guest may take a host atom's site while that atom stays beside it (within 3.3 Å for the lowest form, unless the path has a lower one, and about 4.7 Å on the way, or 0.3 Å more in the larger cell). It leaves out the energy to form the defect, and any trapping at others.", "method": "Plane-wave PAW DFT in our DFT code, on the host's measured lattice (Physical Review B 65, 092105, 2002), with the supercell fixed and all atoms free, but for one far atom in each layer, whose two coordinates along the layer were fixed to keep the layers in register. Forms were relaxed from many starts and joined by climbing-image elastic bands, in r²SCAN at 420 eV, in 72 sites with one mean-value k-point. The search then went on from its low forms and hops in 192 sites with one mean-value k-point. In all it took 65 relaxations and 34 bands in r²SCAN. r²SCAN's barrier is from single points on the deciding structures, at 520 eV with 2×2×2 k-points. HSE06's adds to each of those the change from r²SCAN to HSE06 in the 72-site cell, where both relaxed the forms and the bands. HSE06 had no search of its own. The barrier has no spin polarisation. Single points at 420 eV, with the searches' k-points, then tested the lowest form and the highest saddle against r²SCAN's triplet and, if that lay under 2.5 eV above, against a start with opposite spins. Warnings about magnetism can come from those. There is no zero-point, thermal, spin–orbit or added dispersion term.", "known_errors": "Against measured barriers of interstitials, r²SCAN missed 13 in covalent semiconductors, mostly silicon, by 0.11 eV on average (at worst 0.75 too low); 5 of H, Li and He in TiO₂, SnO₂ and In₂O₃ by 0.42 eV on average (at worst 1.15 too low); and 10 loosely measured ones, most in nitrides, by 0.43 eV on average (at worst 1.15 too low). HSE06 did about as well. None was of a halogen or in HfO₂, ZrO₂ or Al₂O₃, and a measured barrier can include trapping or be along a harder direction. The search can miss a lower form or path. A second one, with other random starts and twice the effort, moved 3 of 97 barriers by over 0.1 eV. VASP, on the same structures, came within 0.02 eV of 18 r²SCAN barriers of closed-shell defects in hosts with a gap, on average, and 0.11 at worst.", "migration_barrier_eV": {"r2SCAN": 0.96, "HSE06": 0.94}, "r2SCAN_barrier_is_for_travel": "within the (0 0 1) plane", "directions": {"about": "These are r²SCAN's as relaxed, and those by extent count from form A. Directions and planes are in the conventional cell, and stand for their equivalents, which together may span more dimensions than one path does. All but the lowest had a lighter search, and so are upper bounds.", "r2SCAN_barriers_by_extent_of_travel_eV": {"within the (0 0 1) plane": 0.97}}, "path": {"about": "Structures and energies here are r²SCAN's as relaxed, before the final single points, and energies count from form A. A letter stands for all of a form's copies by symmetry, and a hop may be taken either way. Up to five of the lowest forms are listed, with those on the path. Other atoms than those named may lie well off their sites.", "forms": {"A": {"r2SCAN_energy_eV": 0.0, "is": "Zn between the sites. Nearest to the guest are 6 S at 2.44 Å."}, "B": {"r2SCAN_energy_eV": 0.93, "is": "Zn between the sites. Nearest to the guest are 4 S at 2.17 to 2.31 Å."}, "C": {"r2SCAN_energy_eV": 1.16, "is": "Zn between the sites. Nearest to the guest are 4 S at 2.18 to 2.31 Å and 1 Mo at 2.73 Å."}}, "hops": [{"hop": 1, "between": ["A", "B"], "largest_moves": "Zn by 1.8 Å", "r2SCAN_energies_along_it_eV": [0.0, 0.14, 0.67, 0.97, 0.94], "is_the_highest": true}], "a_sequence_of_hops_that_repeats": [1, 1], "at_the_highest_saddle": "Nearest to the guest are 3 S at 2.16 to 2.24 Å and 1 S at 2.55 Å."}, "r2SCAN_as_relaxed_by_sites_in_the_supercell_eV": {"72": 1.04, "192": 0.97, "72, for the larger cell's form and saddle": 1.04}, "structures": {"about": "The cells are the host's measured ones. The atoms are those within 4.5 Å of the guest, in Å from it, as r²SCAN relaxed them. The saddle needn't lie beside the lowest form.", "space_group": "P6_3/mmc (194)", "conventional_cell_ang": [[3.169, 0.0, 0.0], [-1.585, 2.744, 0.0], [0.0, 0.0, 12.324]], "supercell_ang": [[12.676, 0.0, 0.0], [-6.338, 10.978, 0.0], [0.0, 0.0, 24.648]], "lowest_form": ["Zn 0.00 0.00 0.00", "S -1.59 -0.92 1.61", "S 0.00 -1.83 -1.61", "S 1.59 0.92 -1.61", "S -1.59 0.92 -1.61", "S 0.00 1.84 1.61", "S 1.59 -0.92 1.61", "Mo -1.59 -0.92 -3.16", "Mo 1.59 -0.92 -3.16", "Mo 0.00 1.84 -3.16", "Mo -1.59 0.92 3.16", "Mo 0.00 -1.83 3.16", "Mo 1.59 0.92 3.16", "S -3.16 -1.83 -1.59", "S -3.16 1.83 1.59", "S 0.00 -3.65 1.59", "S 3.17 -1.83 -1.59", "S 0.00 3.66 -1.59", "S 3.17 1.83 1.59"], "highest_saddle": ["Zn 0.00 0.00 0.00", "S -0.40 0.24 -2.11", "S -0.31 -1.72 1.39", "S 1.34 1.14 1.39", "S -1.88 1.09 1.33", "Mo -0.30 0.18 2.96", "S 1.20 -2.49 -1.89", "S 2.77 0.22 -1.89", "S 2.84 -1.64 1.34", "S -1.94 -2.51 -1.90", "S 1.21 2.94 -1.91", "Mo -0.37 -1.63 -3.52", "Mo 1.23 1.15 -3.52", "S -3.53 0.23 -1.91", "S -1.95 2.95 -1.91", "S -3.49 -1.66 1.33", "S -0.31 3.86 1.32", "Mo 1.28 -2.57 2.93", "Mo 2.88 0.18 2.92", "Mo -1.99 1.16 -3.54", "Mo -1.94 -2.56 2.94", "Mo 1.26 2.97 2.93"]}, "warnings_in_any_run_including_those_set_aside": {"cutoff_below_recommended": "The cutoff of 420 eV is below the recommended 500 eV.", "changed_orbitals": "An atom's p, d or f electrons moved to other orbitals or atoms between two SCF runs.", "neb_end_point": "The last end point has a residual force of 0.0513 eV/Å, so the barrier from this end point is underestimated.", "neb_electronic_states": "The barrier may be based on energies from two different electronic states.", "lost_moment": "An atom or the cell lost its initial magnetic moment.", "gap_may_close": "The band gap may be spurious or overestimated because this calculation uses exact exchange with too few k-points."}, "run_times": ["a first look at one charge, with several r²SCAN relaxations side by side, in our DFT code (73 atoms): 292 s on 16 vCPUs (AMD EPYC).", "a stretch of the search, which is many r²SCAN relaxations and elastic bands, in our DFT code, 3 runs (73 to 193 atoms): 3,668 to 6,283 s each on 16 vCPUs (AMD EPYC).", "r²SCAN single point, in our DFT code, 2 runs (73 atoms): 25 to 27 s each on 16 vCPUs (AMD EPYC).", "r²SCAN single point, at the higher cutoff and on the finer mesh, in our DFT code, 2 runs (193 atoms): 253 to 271 s each on 16 vCPUs (AMD EPYC).", "relaxations in r²SCAN and then in HSE06, in our DFT code (73 atoms): 91 s on 16 vCPUs (AMD EPYC).", "elastic bands in r²SCAN and then in HSE06, with their ends' relaxations, in our DFT code (73 atoms): 347 s on 16 vCPUs (AMD EPYC).", "HSE06 single point, in our DFT code (73 atoms): 70 s on 16 vCPUs (AMD EPYC).", "r²SCAN single points that test a closed shell against spin-polarised states, in our DFT code (193 atoms): 543 s on 16 vCPUs (AMD EPYC).", "r²SCAN and HSE06 single points that test a closed shell against spin-polarised states, in our DFT code, 2 runs (73 atoms): 492 to 686 s each on 16 vCPUs (AMD EPYC)."]}